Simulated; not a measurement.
{"formula": "Al2SiTe", "space_group": "I-42d", "property": "spin–orbit splittings at the band edges", "method": {"name": "r²SCAN with spin–orbit coupling", "program": "dft", "known_error": "In our tests on 11 semiconductors with no atom heavier than tellurium, r²SCAN's split-off energies were typically 5% under the measured ones (in Carrier and Wei, arXiv:cond-mat/0403409), while its gaps are usually too narrow, and its spin splittings have had only one test against measurement (Sakano et al., arXiv:1205.3005)."}, "notes": ["The bands, and so the gap, were made self-consistent with spin–orbit coupling, with no atom moved.", "Coordinates of k are in the reciprocal axes of the conventional cell.", "The remaining notes are on the crystal's structure and ground state.", "The gap in r²SCAN+rVV10 is typically 20 to 30% too narrow, by our tests.", "With spin–orbit coupling a gap in r²SCAN+rVV10 is usually too narrow, so it needn't be nearer the real one than the gap without."], "structure": {"cell": {"a": 5.94, "c": 11.881}, "sites": [["Al", "8d", 0.2047, 0.25, 0.125], ["Si", "4a", 0, 0, 0], ["Te", "4b", 0, 0, 0.5]], "relaxed_in": "r²SCAN+rVV10", "starting_structure": "a calculated one from the Alexandria database"}, "values": {"r²SCAN_gap_without_the_coupling_eV": 1.27, "r²SCAN_gap_with_the_coupling_eV": 1.16, "valence_top_at": "Γ", "conduction_bottom_at": "near k = (0, 0, 0.95)", "valence_split_off_energy_eV": 0.35, "valence_spin_splitting_meV": 0, "valence_spin_splitting_coefficient_α_eV_Å": "under 0.05", "conduction_spin_splitting_meV": 0}, "ground_state": {"method": "r²SCAN+rVV10", "program": "dft", "energy_above_hull_meV_per_atom": 42, "magnetic_order": "none"}, "notes_on_the_results": {"notes": ["Without the coupling, the valence edge at Γ has three levels within 150 meV. With it, the second pair of levels there lies 82 meV lower than the first, and the third 415 meV lower. That fits one threefold level which the crystal field has split, with a split-off energy of 350 meV, though the levels' orbitals weren't examined.", "Without the coupling, the conduction edge isn't a threefold level that lies clear of the other bands, so it gets no split-off energy.", "Spins at the valence edge: the band's two branches lie within 1 meV of each other. Near Γ they have no splitting that is linear in k, or one with a coefficient under 0.05 eV Å.", "Spins at the conduction edge: the band's two branches lie within 1 meV of each other. The edge lies 0.027 Å⁻¹ from the zone-boundary point k = (0, 0, 1), where time reversal makes them meet, and 7.8 meV lower than the band there. That is more than the splitting, so the edge has been moved by something else, and no Rashba coefficient describes it."]}, "run_times": {"this_property": ["r²SCAN single point, 2 runs (8 atoms): 4 s (75 k-points) and 6 s (200 k-points) on 4 vCPUs.", "r²SCAN single point with band energies, 3 runs (8 atoms, 75 k-points): from 6 s (bands at 6 k-points) to 9 s (bands at 49 k-points) on 4 vCPUs (AMD EPYC), summing to 22 s.", "r²SCAN+SOC single point with band energies (8 atoms, 75 k-points, with a search for the band edges): 78 s on 16 vCPUs (Intel Xeon).", "Together these used 23 vCPU-minutes."]}}